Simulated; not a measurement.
{"defect": "interstitial O", "place": "0.1 Å into the monolayer MoS₂ from interface 1, monolayer MoS₂ under amorphous SiO₂", "stack": "amorphous SiO₂ on monolayer MoS₂", "series": ["interstitial O in a stack of amorphous SiO₂ on monolayer MoS₂, by its depth at interface 1, monolayer MoS₂ under amorphous SiO₂"], "model": "The clean cell has 183 atoms and is 12.7 × 11.0 Å in the plane. It repeats 6 Å of monolayer MoS₂ and 16 Å of amorphous SiO₂, with no vacuum. The periodic stack alternates unstrained monolayer MoS₂ with amorphous SiO₂, whose outermost O atoms are 14 Å apart, across van der Waals gaps. The oxide's faces have 2.9 hydroxyl groups per nm². The oxide was melted and quenched alone, between flat walls, on the learned potential NEP89, and then annealed on the learned potential PET-MAD, while a restraint kept the film from polarising along the normal. This one was chosen from 8 that r²SCAN+rVV10 relaxed, by their energies, gaps, built-in fields and odd coordinations. r²SCAN+rVV10 aged it by keeping whichever of 84 local disturbances lowered it, and relaxed its atoms and its period. It is one model of many possible local structures.", "method": "Plane-wave PAW DFT in our DFT code, with waves that fade out about a cutoff of 510 eV and end at 561, the one k-point (¼, ¼, ¼) and 0.01 eV of Gaussian smearing. The meta-GGA r²SCAN and the screened hybrid HSE06 each relaxed all the atoms, at a fixed lattice. In this stack r²SCAN has rVV10 and HSE06 has D3(BJ), and the others have no dispersion. In the model that corrects for periodic images, the sheet has its bulk crystal's permittivities over one layer's spacing, and a further 0.6 Å of vacuum, with smoothed edges, parts it from the insulator on each side. That width was fitted to the far atoms' potentials in 58 charged states of such stacks with glasses, and in five with h-BN. The learned potential PET-MAD, which knows no charge, relaxed 72 starts near this site and proposed 18 forms. Rough neutral single points, and then the relaxed states' orbitals, suggested which charges could be stable with the Fermi level between about -0.2 and 2.4 eV on HSE06's scale below. No charge past ±4 was tried, nor past ±2 in a cell that differs from the clean one only by an O atom or an added H. r²SCAN relaxed the likeliest forms, and some that were built by rule, with the charge +1, 0, −1 or −2. In each charge that it held, it also relaxed any new form among the lowest two that another learned potential found from those forms and 32 or more distortions. That search had two rounds, whose starts and forms are counted together, repeats included. The second had more and other distortions, and handed up to twice as many forms to r²SCAN. In the end, in the model of the images, one Gaussian and its dipole were replaced, unless that gave a lower energy, by three Gaussian charges of either sign, at the defect's centre and 4 Å above and below it, which add up to its own and are fitted to the far atoms' potential. The forms were then ranked again. HSE06 relaxed the lowest of them and further starts, with the charge +1, 0, −1 or −2. Each charge's lowest state was then solved again, in every functional, with a free spin and a search for lower electronic states. A charge counts only if it stays at the defect. Its periodic images are removed by this study's own solution of Komsa and Pasquarello's model, with a Gaussian charge and a fitted dipole between layers of calculated permittivity, lined up at the far atoms. As a check, HSE06 relaxed each state again in a cell of twice the area, without that search. A layer's band edges are calculated apart, in the same functional on a k-mesh, and lined up by the potential at its inner atoms. They are the bulk material's, and lack a thin layer's confinement, though a monolayer's are those of the lone sheet. A crystal's have r²SCAN's shift from spin–orbit coupling, which nothing else has, and a glass's lie in the tails of its bands. No energy has vibrations or temperature.", "known_errors": "Against 10 measured levels of dangling bonds at Si and SiC under SiO₂, HSE06 was 0.58 eV off on average (28% of the gap). That failed our check, as it did no better between like cases than predicting no change. On Si its +1/0 levels were on average 0.31 eV too low (28%), and its 0/−1 levels 0.13 eV too high (12%). On SiC those of a C adatom over a second-layer C, which may not be the measured centre, were 2.01 eV too high (62%). Against 46 measured levels of main-group defects in bulk crystals, placed in the middle of such stacks' channels, HSE06 gave a value for 43, and was 0.13 eV off on average (7% of the gap). That missed our marks, but beat predicting no change between like cases. Against 24 measured levels of transition metals placed likewise, HSE06 was 0.18 eV off on average (13% of the gap). That passed our check. Against 9 measured levels in insulators, which are less surely assigned, HSE06 gave a value for 7, and was 0.54 eV off on average (8% of the insulator's calculated gap), mostly too low. That missed our marks, but beat predicting no change between like cases. Against 36 measured valence offsets at insulators, HSE06 was 0.73 eV off on average (36% of their size), mostly too low. That missed our marks, but beat predicting no change between like cases. HSE06's isotropic hyperfine couplings were a median of 22% from 9 measured ones. That missed our marks, but beat predicting no change between like cases. This stack's HSE06 barrier for holes from MoS₂ into amorphous SiO₂, as a mean over its interfaces, is 1.17 eV (30%) under one laboratory's measurement. A 4×4 k-mesh moved r²SCAN's formation energies of seven defects by up to 0.03 eV (about 1%) in a stack on Si that is 12 Å wide, and a Si vacancy's by 0.18 eV (about 5%) in one of 11 Å. The search for forms had one round unless the method says two, and it can miss a lower one, above all in a glass. After one round, a harder search put some charge over 0.1 eV lower in r²SCAN in 18 of 70 random defects, by 0.55 eV on average (19% of those formation energies) and up to 1.3. After two, a third round did so in 8 of 50 others, by 0.47 eV on average (23% of those formation energies) and up to 1.0. A state with fewer than two unpaired electrons had our DFT code's light search for lower electronic states, and its standard one lowered none of 180 such states. In 139 defects, VASP's r²SCAN levels on the same structures differed by 0.02 eV on average (0.8% of the first layer's HSE06 gap).", "notes": ["In HSE06's charge −2 the whole sheet has slid along the film, as only so small a cell allows. That is in its energy.", "In a cell of twice the area, charge −1 didn't stay at the defect or gave no result, so it may be bound only by the small cell.", "At a level outside the gap of monolayer MoS₂, one of the two charges would in time give its carrier to those bands. It stays at the defect here, since this thin cell's gap is wider or its own atoms hold it."], "conventions": "Edges, levels and orbitals count from each functional's own valence edge of monolayer MoS₂, where that layer comes nearest to the defect. A formation energy has the Fermi level there, and exchanges atoms with O₂ molecules. Atoms keep their numbers in the clean stack. The near atoms' places count from the defect's centre, with z across the layers. Each is at its periodic image nearest that, so a bond may cross the cell's edge. An IAO charge is an atom's charge in our DFT code's intrinsic atomic orbitals. A distortion leaves out any shift of the whole sheet against the film.", "band_edges_eV": {"HSE06": {"monolayer MoS₂": {"valence": 0.0, "conduction": 2.12}, "amorphous SiO₂": {"valence": -2.7, "conduction": 4.77}}, "HISS": {"monolayer MoS₂": {"valence": 0.0, "conduction": 2.14}, "amorphous SiO₂": {"valence": -3.33, "conduction": 5.21}}, "TASK": {"monolayer MoS₂": {"valence": 0.0, "conduction": 1.76}, "amorphous SiO₂": {"valence": -2.31, "conduction": 6.18}}, "r²SCAN": {"monolayer MoS₂": {"valence": 0.0, "conduction": 1.73}, "amorphous SiO₂": {"valence": -2.07, "conduction": 4.18}}}, "lowest held charges as the Fermi level rises through the gap of monolayer MoS₂": {"HSE06": ["0"], "HISS": ["0"], "TASK": ["0"], "r²SCAN": ["0"]}, "charge_transition_levels": [{"charges": "0/−1", "eV": {"HSE06": 2.31, "r²SCAN": 2.05}, "against monolayer MoS₂": {"over the conduction edge": ["HSE06", "r²SCAN"]}, "in_HSE06": {"both_charges_can_be_the_lowest": true, "mass_weighted_distortion_angstrom_root_u": 4.0, "note_on_the_distortion": "Its largest move is H180's, about 8 Å from the defect, and may be a rearrangement of the stack's own. The atoms within 5 Å of the defect give 1.9 Å√u.", "from the edges of monolayer MoS₂, eV": {"over_valence": 2.31, "under_conduction": -0.19}, "from the edges of amorphous SiO₂, eV": {"over_valence": 5.01, "under_conduction": 2.46}, "at the fixed atoms of charge −1": {"vertical_level_eV": 1.86, "relaxation_energy_eV": 0.45}}}, {"charges": "−1/−2", "eV": {"HSE06": 2.62, "r²SCAN": 2.27}, "against monolayer MoS₂": {"over the conduction edge": ["HSE06", "r²SCAN"]}, "in_HSE06": {"both_charges_can_be_the_lowest": true, "mass_weighted_distortion_angstrom_root_u": 2.9, "note_on_the_distortion": "Its largest move is H183's, about 12 Å from the defect, and may be a rearrangement of the stack's own. The atoms within 5 Å of the defect give 1.8 Å√u.", "from the edges of monolayer MoS₂, eV": {"over_valence": 2.62, "under_conduction": -0.5}, "from the edges of amorphous SiO₂, eV": {"over_valence": 5.32, "under_conduction": 2.15}, "at the fixed atoms of charge −2": {"vertical_level_eV": 2.37, "relaxation_energy_eV": 0.25}}}], "U = E(q+1) + E(q−1) − 2E(q), in eV, by q": {"−1": {"HSE06": 0.31, "r²SCAN": 0.22}}, "charge_states": [{"charge": "0", "formation_energy_eV": {"HSE06": -0.75, "HISS": -0.57, "r²SCAN": -0.8}, "in_HSE06": {"net_spin_moment_mu_B": 0, "atoms": [{"atom": "O184", "bonds_angstrom": {"S13": 1.477}, "iao_charge": -0.86}], "new_bonds_angstrom": {"S13–O184": 1.48}, "largest_move_of_a_host_atom_angstrom": {"within 5 Å": 0.3, "beyond": 0.28}, "included_correction_for_periodic_images_eV": 0.0, "near_atoms_angstrom": {"O184": [0.0, 0.0, 0.0], "S13": [0.03, -0.05, -1.48], "H177": [-1.36, 0.73, 1.12], "O93": [-2.11, 0.81, 1.73], "O124": [-2.27, -1.85, 1.68], "S15": [-1.55, 2.68, -1.38], "S43": [-3.13, -0.07, -1.38], "S27": [1.64, 2.68, -1.37], "Mo26": [0.04, 1.8, -2.93], "Mo12": [-1.57, -1.0, -2.93], "S4": [-1.54, -2.81, -1.4], "Mo23": [1.66, -1.0, -2.91], "S24": [3.23, -0.07, -1.36], "S10": [1.64, -2.82, -1.37], "Si60": [-2.38, -0.53, 2.61], "O149": [0.1, -3.07, 1.91], "O156": [-1.25, -0.69, 3.76]}}, "change of HSE06's formation energy in a cell of twice the area, eV": 0.01, "higher_forms_without_the_electronic_search": {"r²SCAN": [{"eV_higher": 0.26, "net_spin_moment_mu_B": 0, "new_bonds_angstrom": {"S10–O184": 1.47}}, {"eV_higher": 1.57, "net_spin_moment_mu_B": 0, "new_bonds_angstrom": {"S13–O184": 1.56, "Mo23–O184": 2.15}, "broken_bonds_angstrom": {"S13–Mo23": 3.03}}, {"eV_higher": 1.63, "net_spin_moment_mu_B": 0, "new_bonds_angstrom": {"S10–O184": 1.56, "Mo23–O184": 2.13}, "broken_bonds_angstrom": {"S10–Mo23": 3.03}}, {"eV_higher": 1.74, "net_spin_moment_mu_B": 0, "new_bonds_angstrom": {"S4–O184": 1.56, "Mo9–O184": 2.11}, "broken_bonds_angstrom": {"S4–Mo9": 3.02}}]}}, {"charge": "−1", "formation_energy_eV": {"HSE06": 1.56, "r²SCAN": 1.24}, "in_HSE06": {"net_spin_moment_mu_B": 1, "atoms": [{"atom": "O184", "bonds_angstrom": {"S13": 1.485}, "iao_charge": -0.87}, {"atom": "Mo12", "bonds_angstrom": {"S13": 2.315, "S14": 2.383, "S44": 2.401, "S4": 2.405, "S43": 2.415, "S5": 2.42}, "iao_charge": 0.33, "iao_charge_in_the_clean_stack": 0.41}], "new_bonds_angstrom": {"S13–O184": 1.48}, "largest_move_of_a_host_atom_angstrom": {"within 5 Å": 0.41, "beyond": 1.47}, "hirshfeld_spins": {"Mo12": 0.41, "Mo42": 0.16, "Mo41": 0.09, "Mo32": 0.08}, "hyperfine_couplings_MHz": [{"atom": "S13", "isotope": "S-33", "isotropic": 63.4, "principal_values": [61.8, 63.5, 64.7]}, {"atom": "Mo12", "isotope": "Mo-95", "isotropic": 8.6, "principal_values": [-16.7, 10.0, 32.4]}, {"atom": "Mo32", "isotope": "Mo-95", "isotropic": 10.0, "principal_values": [6.3, 7.7, 15.9]}, {"atom": "Mo42", "isotope": "Mo-95", "isotropic": 5.5, "principal_values": [-4.7, 5.5, 15.7]}], "localised_orbitals": [{"eV": 2.06, "spin": "up", "filling": 1.0, "share_on_the_near_atoms": 0.4, "largest_shares": {"Mo12": 0.23, "Mo42": 0.13, "Mo41": 0.1, "Mo32": 0.04}}], "included_correction_for_periodic_images_eV": 0.15, "near_atoms_angstrom": {"O184": [0.01, 0.1, 0.04], "S13": [-0.02, 0.01, -1.44], "H177": [-1.34, 0.72, 1.09], "O93": [-2.08, 0.82, 1.72], "O124": [-2.27, -1.85, 1.73], "Mo12": [-1.54, -0.9, -2.93], "S24": [3.14, -0.03, -1.39], "S27": [1.55, 2.72, -1.4], "Mo23": [1.57, -0.94, -2.94], "S15": [-1.63, 2.71, -1.4], "Mo26": [-0.03, 1.82, -2.95], "S10": [1.54, -2.78, -1.4], "S43": [-3.23, -0.06, -1.42], "S4": [-1.65, -2.78, -1.43], "Si60": [-2.35, -0.5, 2.62], "O149": [0.1, -3.08, 1.92], "O156": [-1.21, -0.64, 3.77], "S14": [0.01, 0.0, -4.5], "S44": [-3.2, -0.07, -4.44], "S5": [-1.64, -2.77, -4.46]}}}, {"charge": "−2", "formation_energy_eV": {"HSE06": 4.18, "r²SCAN": 3.51}, "in_HSE06": {"net_spin_moment_mu_B": 0, "atoms": [{"atom": "O184", "bonds_angstrom": {"S13": 1.5}, "iao_charge": -0.89}], "new_bonds_angstrom": {"S13–O184": 1.5}, "largest_move_of_a_host_atom_angstrom": {"within 5 Å": 0.57, "beyond": 1.56}, "localised_orbitals": [{"eV": 2.7, "spin": "up", "filling": 1.0, "share_on_the_near_atoms": 0.41, "largest_shares": {"Mo12": 0.18, "Mo42": 0.1, "Mo41": 0.08, "S13": 0.05}}, {"eV": 2.71, "spin": "down", "filling": 1.0, "share_on_the_near_atoms": 0.41, "largest_shares": {"Mo12": 0.17, "Mo41": 0.1, "Mo42": 0.08, "S13": 0.05}}], "included_correction_for_periodic_images_eV": 0.37, "near_atoms_angstrom": {"O184": [-0.03, 0.21, 0.13], "S13": [-0.06, 0.09, -1.37], "H177": [-1.32, 0.71, 1.07], "O93": [-2.06, 0.81, 1.72], "Mo12": [-1.5, -0.78, -2.93], "S10": [1.48, -2.7, -1.42], "S24": [3.08, 0.04, -1.42], "Mo23": [1.45, -0.84, -2.95], "O124": [-2.26, -1.86, 1.73], "S27": [1.49, 2.8, -1.43], "Mo26": [-0.09, 1.83, -2.96], "S4": [-1.73, -2.69, -1.46], "Si60": [-2.33, -0.5, 2.61], "S15": [-1.68, 2.78, -1.42], "S43": [-3.28, -0.02, -1.45], "O149": [0.11, -3.1, 1.91], "O156": [-1.19, -0.64, 3.76]}}, "change of HSE06's formation energy in a cell of twice the area, eV": 0.13, "higher_forms_without_the_electronic_search": {"r²SCAN": [{"eV_higher": 0.44, "net_spin_moment_mu_B": 0, "new_bonds_angstrom": {"S10–O184": 1.49}}, {"eV_higher": 1.24, "net_spin_moment_mu_B": 0, "new_bonds_angstrom": {"S13–O184": 1.51}, "broken_bonds_angstrom": {"S13–Mo23": 3.21}}]}}], "to_add_to_HSE06's_formation_energies_eV": {"with O from amorphous SiO₂ that is in equilibrium with the element Si": 4.3}, "charges_tried_and_not_held": {"HSE06": {"+1": "a hole lay in the stack's own filled states, wholly or in part"}, "HISS": {"−1": "the charge or a change of bonds went elsewhere in the stack", "−2": "the charge or a change of bonds went elsewhere in the stack"}, "TASK": {"−1": "an electron lay in the stack's own empty states, wholly or in part"}, "r²SCAN": {"+1": "a hole lay in the stack's own filled states, wholly or in part"}}, "agreement_of_the_functionals": {"levels_that_all_put_on_the_same_side_of_each_edge": "2 of 2", "largest_spread_of_a_level": "0.35 eV, or 17% of HSE06's gap of monolayer MoS₂", "values_of_U_of_one_sign": "1 of 1", "formation_energies_of_one_sign": "3 of 3"}, "run_times": ["r²SCAN relaxation in our DFT code (183 atoms): 63 s on 16 vCPUs (AMD EPYC).", "search of the defect's forms with the learned potential PET-MAD, 2 runs (184 atoms): 218 to 228 s each on 16 vCPUs (Intel Xeon).", "r²SCAN single point with a search for lower states in our DFT code (183 atoms): 199 s on 16 vCPUs (AMD EPYC).", "r²SCAN rough single points on the proposed forms in our DFT code, 4 runs (184 atoms): 22 to 92 s each on 16 vCPUs (AMD EPYC 9755).", "r²SCAN relaxation in our DFT code, 17 runs (183 to 184 atoms): 12 to 29 s each on one H100.", "relaxations with a learned potential, and not DFT, 6 runs (184 atoms): 6 to 21 s each on one shared H100.", "r²SCAN single point with a search for lower states in our DFT code, 3 runs (184 atoms): 16 to 19 s each on one H100.", "HSE06 relaxation in our DFT code (183 atoms): 453 s on 16 vCPUs (AMD EPYC).", "HSE06 single point with a search for lower states in our DFT code (183 atoms): 909 s on 16 vCPUs (AMD EPYC).", "HSE06 relaxation in our DFT code, 7 runs (184 to 367 atoms): 18 to 135 s each on one H100.", "HSE06 single point with a search for lower states in our DFT code, 5 runs (184 atoms): 34 to 163 s each on one H100.", "HISS single point with a search for lower states in our DFT code, 3 runs (184 atoms): 56 to 131 s each on one H100.", "HISS single point with a search for lower states in our DFT code (183 atoms): 1,029 s on 16 vCPUs (AMD EPYC).", "TASK single point with a search for lower states in our DFT code, 3 runs (184 atoms): 15 to 19 s each on one H100.", "TASK single point with a search for lower states in our DFT code (183 atoms): 193 s on 16 vCPUs (AMD EPYC).", "HSE06 relaxation in our DFT code (366 atoms): 61 s on one H200."]}